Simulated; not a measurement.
{"formula": "HgVSe2", "space_group": "P6_3/mmc", "property": "relaxed structure and formation energy", "method": {"name": "r²SCAN+rVV10", "program": "our DFT code", "known_error": "On layered crystals in our tests, it missed measured formation enthalpies by 0.08 eV per atom and volumes by 1.9% on average. Its competing phases and elements may have used any of our builds. Put on one zero, their energies agreed within 0.13 meV per atom in nine of ten, but about one magnetic run in fifty ended in another state."}, "notes": ["A learned potential took the relaxation's first steps, and DFT finished it. No distortion of lower symmetry was looked for, except any that an order of spins or orbitals brings, so the crystal may be unstable against one.", "The values with spin–orbit coupling rest on a further run, with no atom moved and the spins started along c. All the others leave it out. In our tests on six compounds, our DFT code and VASP differed by 0.01 eV per atom on average in the coupling's effect on the formation energy.", "The hull is built from a list of measured and predicted phases of these elements, in the same method. Most of those were relaxed by a learned potential and then loosely by DFT, which in a few left the potential's cell as it was.", "In our tests the cohesive energies of 22 transition metals missed by 0.4 eV per atom on average, and a compound carries its elements' errors in proportion.", "The states at the Fermi level are averaged over about 0.1 eV.", "Without a U, r²SCAN+rVV10 can turn an insulating sulfide or selenide with moments into a metal, as r²SCAN did GaV₄S₈ in our tests, though most such metals had no gap in HSE06 either.", "r²SCAN+rVV10 can give a metal moments that are too large, or that the real one lacks, and can choose the wrong order."], "caution": "Some of these results are doubtful; see the notes after them.", "structure": {"cell": {"a": 3.324, "c": 18.692}, "sites": [["Hg", "2a", 0, 0, 0], ["V", "2b", 0, 1, 0.25], ["Se", "4f", "-1/3", "1/3", 0.1653]], "relaxed_in": "r²SCAN+rVV10", "before_relaxation": {"source": "a calculated one, made by putting other elements into a structure from the Materials Project or the Crystallography Open Database and relaxing it with the learned potential PET-OMat", "space_group": "P6_3/mmc", "cell": {"a": 3.352, "c": 20.333}, "sites": [["Hg", "2a", 0, 0, 0], ["V", "2c", "1/3", "2/3", 0.25], ["Se", "4e", 0, 0, 0.1717]]}}, "values": {"formation_energy_eV_per_atom": -0.619, "energy_above_hull_meV_per_atom": 80, "cohesive_energy_eV_per_atom": 3.39, "band_gap_eV": 0.0, "states_at_fermi_level_per_eV_per_atom": 0.24, "unenhanced_sommerfeld_coefficient_mJ_per_K2_per_mol_of_atoms": 0.56, "density_g_per_cm3": 7.6, "volume_Å3_per_atom": 22.36, "magnetic_order": "antiferromagnetic", "kind_of_order_is_decided_in_this_method": false, "net_moment_μB_per_formula_unit": 0.0, "formation_energy_with_spin_orbit_eV_per_atom": -0.604, "band_gap_with_spin_orbit_eV": 0.0, "states_at_fermi_level_with_spin_orbit_per_eV_per_atom": 0.24, "dimensions_of_bonding": 2, "is_polar": false, "nearest_neighbours_Å": {"V–Se": 2.49, "Hg–Hg": 3.32}, "neighbours": {"Hg": "6 Hg at 3.32 Å", "V": "6 Se at 2.49 Å and 6 V at 3.32 Å [VSe₆ trigonal prism]", "Se": "3 V at 2.49 Å"}, "lowest_mixture_of_other_formulas": [{"formula": "V3Se4", "space_group": "C2/m", "share_of_atoms": 0.583, "formation_energy_eV_per_atom": -1.055, "structure_is_from": "the Materials Project"}, {"formula": "HgSe", "space_group": "P3_221", "share_of_atoms": 0.333, "formation_energy_eV_per_atom": -0.254, "structure_is_from": "the Materials Project"}, {"formula": "Hg", "share_of_atoms": 0.083}], "energy_above_that_mixture_meV_per_atom": 80}, "notes_on_the_results": {"notes": ["The crystal's relaxation moved far from the starting structure.", "Through its 6 Se, V shares edges with 6 V. That count leaves out Hg.", "The strongest bonds, judged by their lengths, form layers, and the shortest contact between those is Hg–Se at 3.64 Å.", "The formation energy is relative to solid Hg, bcc V and trigonal Se.", "Another structure of this formula, one from OQMD in space group P-6m2, lies 7 meV per atom below the crystal. That structure has a formation energy of −0.627 eV per atom and 22.0 Å³ per atom, and is listed with 4 atoms in its primitive cell. On its own mesh of k-points, that structure's gap is zero in r²SCAN+rVV10 (a full calculation may find another magnetic order, and a gap that differs by about 1 eV).", "The HgSe in the mixture lies 24 meV per atom below its usual form, which is in space group F-43m (COD 9000047).", "The magnetic order is undecided, since the lowest states are too close to rank with confidence.", "It has no gap, as the valence and conduction bands overlap, by at least 0.21 eV.", "With spin–orbit coupling it has no gap, as the valence and conduction bands overlap by at least 0.19 eV. Without it there is none, as they overlap by at least 0.21 eV. The two overlaps come from different k-points, so a change in them needn't all be the coupling's."]}, "run_times": {"relaxation_and_ground_state": ["Our DFT code, r²SCAN+rVV10 single point, 8 runs (8 atoms): from 14 s (288 k-points, light settings) to 33 s (288 k-points, spin-polarised, light settings) on 4 vCPUs (Intel Xeon), summing to 3.3 min.", "Our DFT code, r²SCAN+rVV10 single point, 16 runs (spin-polarised): from 9 s (8 atoms, 576 k-points, light settings) to 1.9 min (32 atoms, 108 k-points, light settings) on 16 vCPUs (Intel Xeon), summing to 11 min.", "Our DFT code, r²SCAN+rVV10 relaxation, 15 runs (spin-polarised): from 13 s (8 atoms, 242 k-points, 6 steps) to 7.5 min (32 atoms, 60 k-points, 8 steps) on 16 vCPUs (Intel Xeon), summing to 30 min.", "Our DFT code, r²SCAN+rVV10 single point with band energies, 3 runs (8 atoms, 675 k-points, spin-polarised): from 50 s (bands at 31 k-points) to 1.7 min (bands at 802 k-points) on 16 vCPUs (Intel Xeon), summing to 3.4 min.", "Our DFT code, r²SCAN+rVV10 single point with density of states (8 atoms, 150 k-points, 1,200-point k-mesh for the density of states, spin-polarised): 44 s on 16 vCPUs (Intel Xeon).", "Our DFT code, r²SCAN+rVV10+SOC single point with density of states (8 atoms, 150 k-points, 1,200-point k-mesh for the density of states): 2.0 min on 16 vCPUs (Intel Xeon).", "Our DFT code, r²SCAN+rVV10+SOC single point with band energies (8 atoms, 150 k-points, bands at 12 k-points): 87 s on 16 vCPUs (Intel Xeon).", "Together these used 13 vCPU-hours."]}}